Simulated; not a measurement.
{"formula": "SrCoPoO5", "space_group": "C2/c", "property": "band gap", "method": {"name": "HSE06, without phonons or spin–orbit coupling, but for the values that name the coupling", "program": "dft", "known_error": "In our tests on 44 magnetic insulators of 3d metals, HSE06 missed the measured gap, mostly an edge of absorption, by 0.7 eV on average, and was usually too wide."}, "notes": ["Whether the gap is direct is judged in the zone of the magnetic cell, which is twice as large as the crystal's primitive cell and folds its bands.", "HSE06 can hold up moments and open a false gap in a compound that is really a metal, as many with one d electron or a mixed valence are.", "That is with the moments along c, and is only an estimate, since a magnet's band edges may be other states in the two methods.", "The remaining notes are on the crystal's structure and ground state.", "Nearly all the compounds of Po from which the hull is built are copies of like elements' compounds, so a missing competing phase is likelier than usual.", "r²SCAN+U can choose the wrong magnetic order, or give one to a crystal that really has none."], "caution": "The crystal's structure or ground state is in some doubt; see the notes after the results.", "structure": {"cell": {"a": 7.005, "b": 9.598, "c": 7.721, "beta": 114.16}, "sites": [["Sr", "4e", 0, 0.3362, 0.25], ["Co", "4e", 0, 0.6899, 0.25], ["Po", "4a", 0, 0, 0], ["O", "4e", 0, 0.077, 0.25], ["O", "8f", 0.1025, 0.1975, 0.5979], ["O", "8f", 0.1938, 0.4449, 0.9202]], "relaxed_in": "r²SCAN+U (U = 2.3 eV on Co)", "starting_structure": "a guess, made by putting other elements into another crystal's structure, with its cell estimated from like compounds, by learned potentials and a fit to DFT's volumes"}, "values": {"band_gap_eV": 0.91, "gap_type": "indirect", "least_direct_gap_eV": 0.95, "band_gap_with_spin_orbit_eV": 0.93, "sizes_of_the_largest_moments_within_atomic_spheres_μB": {"Co": 2.48}}, "ground_state": {"method": "r²SCAN+U", "program": "dft", "energy_above_hull_meV_per_atom": 73, "band_gap_eV": 0.28, "band_gap_with_spin_orbit_eV": 0.3, "magnetic_order": "antiferromagnetic"}, "notes_on_the_results": {"notes": ["The gap with spin–orbit coupling is HSE06's, plus the 0.02 eV that the coupling adds to the gap in r²SCAN+U on this structure.", "The coupling changes the ground state's gap by at most a third, and on average narrows its direct gaps by under a third of the least one, so the bands are taken not to be inverted by it.", "The remaining notes are on the crystal's structure and ground state.", "The ground state's band edges weren't searched for again with spin–orbit coupling, so its gap with that may be too wide."]}, "run_times": {"this_property": ["HSE06 single point with band energies, 3 runs (32 atoms, 20 k-points, spin-polarised): from 1.9 min (bands at 5 k-points) to 2.2 min (bands at 7 k-points) on 32 vCPUs (Intel Xeon), summing to 6.1 min.", "PBEsol+U single point, 2 runs (32 atoms, 6 k-points, spin-polarised): 16 to 29 s each on 4 vCPUs (Intel Xeon).", "PBEsol+U search for the lowest filling of the orbitals (32 atoms, 6 k-points, spin-polarised, light settings): 88 s on 4 vCPUs (Intel Xeon).", "Together these used 3.4 vCPU-hours."]}}